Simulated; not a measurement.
{"property": "formation energy and charge levels of a defect in a 2D semiconductor or insulator", "host": "monolayer GaSe (GaSe type)", "formula": "GaSe", "defect": "an interstitial of Co inside the layer", "symbol": "Co_i", "series": ["Interstitials in monolayer GaSe, with what is put in changing", "Monolayers with Co as an interstitial, with the host changing"], "method": "Plane-wave PAW DFT in our DFT code, on a free-standing monolayer that repeats only in its plane, with no symmetry and no vibrations. r²SCAN+rVV10 made 89 rough relaxations in a cell of 48 sites at one k-point, from different sites, remade bonds, random moves and net spins, and from the lowest neutral shapes among 120 relaxations in a learned potential. The search had no starts from the learned potential PET-MAD. In 3,051 other cases its starts gave a neutral form over 0.1 eV (4% of a typical gap) below the other first starts' in 1.0%, and such a form of another defect in 2.4%. That test covered only neutral states. r²SCAN+rVV10 relaxed the lowest few at each charge in the main cell of 144 sites at Γ, and HSE06, which has no dispersion here, relaxed the lowest few of those, and each charge's shape at the next. r²SCAN+rVV10 also tried HSE06's lowest. rev-vdW-DF2 relaxed only r²SCAN+rVV10's lowest, or failing that HSE06's. Each of these three functionals has its own lattice, which is held. Forces were brought under 0.025 eV/Å. The charges from −2 to +2 were tried. The screened hybrid is a single point on HSE06's structure. It is r²SCAN with a share of exact exchange that follows the sheet's calculated screening, from 13% at short range to 100% at long range. Spin–orbit coupling is only in the values that name it, which are single points with any moment along the normal. Each listed charge's lowest state in the main cell was tested by our DFT code's search for lower electronic states. A charged cell is corrected to a lone defect by our own form of the dielectric-slab correction (after Komsa and others, Phys. Rev. X 4, 031044), with r²SCAN+rVV10's static polarisabilities and the far atoms' potentials.", "lab_check_and_known_error": "This kind missed its lab check for levels, sites and ionisation energies, and passed it for the type of doping. The levels were measured by tunnelling in Mo and W dichalcogenides on substrates, while these sheets are free, and are themselves uncertain by 0.1 to 0.35 eV. With spin–orbit shifts added, HSE06's one-electron levels missed 21 measured depths by 0.30 eV on average (14% of the gap, against a mark of 10%), mostly by being shallower, and ordered 87% of clearly different pairs rightly. Its charge transition levels missed 12 by 0.29 eV (15%), the screened hybrid's by 0.27 (14%), and both ordered only 55% rightly. HSE06 had the measured type of doping in 24 of 26 cases, and the site, shape or spin in 10 of 14, some of them measured on thicker crystals, and two hosts' ionisation energies missed by 3% on average. Before doubtful measurements were set aside those were 25 of 29, 10 of 15 and, for three hosts, 6%. No formation energy was checked against a measurement. In r²SCAN+rVV10, and mostly in Mo and W dichalcogenides, a cell about twice as large moved formation energies and levels by 0.02 eV on average (under 1% of the mean energy or gap), though a shallow carrier's can move by 0.2. In that functional VASP repeated 49 formation energies to 0.02 eV on average (0.7% of their mean size), and 99 levels to under 0.01 eV (0.3% of the gap). In 59 cases from across this kind, a search with three times the starts found an HSE06 state that was over 0.1 eV lower (4% of a typical gap) at 10 of 195 charges, by up to 0.85 eV, though at none in a Mo or W dichalcogenide.", "definitions": "A defect counts as named while its guests stay near their sites and no other atom leaves its own by most of a bond. Other defects of the same atoms, such as swaps, weren't searched in full. Charge transition levels are thermodynamic, between the lowest shapes and spins found at each charge, and include the weakly screened energy of charging a sheet in vacuum. Of the band gaps, only the screened hybrid's and G₀W₀'s have that energy too, so a level just beyond another method's edge (a negative depth) can be inside a free sheet's gap. The screened hybrid's depths can be a few tenths of an eV too large, as its gap is mostly wider than G₀W₀'s and lacks spin–orbit coupling. A substrate or a dielectric would narrow the gap, and make donors and acceptors shallower. A carrier spreads over the cell if its mean weight on the outer half of the atoms is over 60% of that on all. A charge that is only such a carrier isn't counted, and a method that doesn't hold a charge has no value for its levels. A defect that is positive at mid-gap acts as a donor, and one that is negative as an acceptor, while a neutral one may still be a deep trap. There two charges are given where a level lies within 0.1 eV, and a neutral defect's spread carrier counts as given up. The screening length is 2π times the in-plane polarisability. One-electron levels are Kohn–Sham eigenvalues above that method's valence band, aligned by the far atoms with no charge correction. They're among the ten bands on either side of the last filled one, less those that spread over the cell. Without spin or spin–orbit coupling each holds two electrons. HSE06's solid reservoirs have r²SCAN+rVV10's cells, which are scaled to its own minimum unless they hold layers, chains or molecules. In a limit that is rich in one of the host's elements, the monolayer sets the other's, and no further compound is considered. A method in which the monolayer is unstable against its elements has no such limits. Heights count from the bent sheet, and nearest atoms are in Å from the defect's middle, with z along the normal. Moments are Hirshfeld's. A small v is a vacancy.", "notes": ["The functionals differ over magnetic metals, and HSE06 suits them least, so formation energies from metallic Co are less sure, though the levels don't rest on that. In HSE06, r²SCAN+rVV10 and rev-vdW-DF2 that metal has 2.0, 1.7 and 1.6 μB, and a cohesion of 3.2, 4.9 and 5.2 eV an atom.", "Co_i(-1) is counted, in r²SCAN+rVV10 and the runs that start from it, with a net spin of 0 μB and another shape. There: One Co lies in the sheet's middle plane, in line with a site of Se along the normal, with 6 Ga at 2.46 Å and 2 Se at 2.50 Å.", "Co_i(-1) has another spin within 0.05 eV in HSE06, so its spin is undecided.", "In HSE06 the level to the charge +2 lies well inside the valence band, and isn't listed."], "host_values": {"lattice_constants_Å": {"HSE06": [3.776], "r²SCAN+rVV10": [3.751], "rev-vdW-DF2": [3.793]}, "bonds_in_HSE06_Å": {"Ga–Ga": [2.46], "Ga–Se": [2.47]}, "band_gap_eV": {"HSE06": 2.85, "screened hybrid": 3.74, "r²SCAN+rVV10": 2.59, "rev-vdW-DF2": 1.86, "r²SCAN+rVV10 with spin–orbit coupling": 2.57, "G₀W₀ from r²SCAN, on HSE06's structure": 3.68}, "valence_band_from_the_vacuum_eV": {"HSE06": -6.31, "screened hybrid": -6.79, "r²SCAN+rVV10": -6.08, "rev-vdW-DF2": -6.02, "r²SCAN+rVV10 with spin–orbit coupling": -6.06}, "static_screening_length_in_r²SCAN+rVV10_Å": 37.5, "carriers_trapped_by_the_perfect_sheet": {"about": "In the same cells and methods, the sheet with no defect was searched for a pair of holes or of electrons that traps itself, from joined atoms and broken bonds, and in HSE06 for a single carrier, from a few distortions. A positive depth means that they are lower trapped than in the band, and a negative one that the state is metastable. No barrier to trapping was calculated, and none of this was checked against a measurement.", "states": [{"carriers": "two electrons", "structure_in_HSE06": "One Ga lies 0.44 Å inwards and 0.91 Å sideways from a site of Ga, with 2 Ga at 2.42 and 2.65 Å and 2 Se at 2.49 Å. From it, that site's other neighbours are 1 Se at 3.48 Å. One Ga lies 0.45 Å inwards and 0.92 Å sideways from a site of Ga, with 2 Ga at 2.42 and 2.65 Å and 2 Se at 2.48 and 2.50 Å. From it, that site's other neighbours are 1 Se at 3.50 Å. Those two sites are 4.51 Å apart.", "transition": "(0/-2)", "below_the_conduction_band_eV": {"HSE06": -0.55, "screened hybrid": -0.11, "r²SCAN+rVV10": -0.57}}, {"carriers": "a hole", "structure_in_HSE06": "No bond is made or broken. The largest moment is 0.08 μB, on Se.", "transition": "(+1/0)", "above_the_valence_band_eV": {"HSE06": -0.27, "screened hybrid": 0.17}}, {"carriers": "two holes", "structure_in_HSE06": "Of the host's atoms, these have drawn apart: Ga–Ga from 2.46 to 4.26 Å.", "transition": "(+2/0)", "above_the_valence_band_eV": {"HSE06": -0.57, "screened hybrid": -0.21, "r²SCAN+rVV10": -0.91}}]}, "formation_energy_eV_per_formula_unit": {"HSE06": -1.42, "r²SCAN+rVV10": -1.26, "rev-vdW-DF2": -1.06}}, "formation_energy_when_neutral_eV": {"from hcp Co": {"HSE06": 1.17, "r²SCAN+rVV10": 1.4, "rev-vdW-DF2": 1.38}}, "energy_released_as_the_free_neutral_atom_joins_the_sheet_eV": {"HSE06": 2.07, "r²SCAN+rVV10": 3.5, "rev-vdW-DF2": 3.79}, "charge_with_the_Fermi_level_at_mid_gap": {"HSE06": "0", "screened hybrid": "0", "r²SCAN+rVV10": "0", "rev-vdW-DF2": "0"}, "charges_stable_within_the_gap": {"HSE06": [1, 0], "screened hybrid": [1, 0, -1]}, "charge_transition_levels": [{"transition": "(+1/0)", "from_the_vacuum_eV": {"HSE06": -5.07, "screened hybrid": -5.14, "r²SCAN+rVV10": -5.44, "rev-vdW-DF2": -5.84, "r²SCAN+rVV10 with spin–orbit coupling": -5.43}, "above_the_valence_band_eV": {"HSE06": 1.24, "screened hybrid": 1.65, "r²SCAN+rVV10": 0.65, "rev-vdW-DF2": 0.17, "r²SCAN+rVV10 with spin–orbit coupling": 0.62}, "below_the_conduction_band_eV": {"HSE06": 1.61, "screened hybrid": 2.09, "r²SCAN+rVV10": 1.94, "rev-vdW-DF2": 1.69, "r²SCAN+rVV10 with spin–orbit coupling": 1.95}}, {"transition": "(0/-1)", "caution": "Some of these results are doubtful; see the notes after them.", "from_the_vacuum_eV": {"HSE06": -3.28, "screened hybrid": -3.36, "r²SCAN+rVV10": -3.69, "rev-vdW-DF2": -4.11, "r²SCAN+rVV10 with spin–orbit coupling": -3.69}, "above_the_valence_band_eV": {"HSE06": 3.04, "screened hybrid": 3.43, "r²SCAN+rVV10": 2.39, "rev-vdW-DF2": 1.91, "r²SCAN+rVV10 with spin–orbit coupling": 2.36}, "below_the_conduction_band_eV": {"HSE06": -0.19, "screened hybrid": 0.3, "r²SCAN+rVV10": 0.2, "rev-vdW-DF2": -0.04, "r²SCAN+rVV10 with spin–orbit coupling": 0.2}, "notes_on_the_results": {"caution": ["At the charge -1, r²SCAN+rVV10 has another shape or spin than HSE06, and rev-vdW-DF2 starts from that. At the charge -1 the same atoms were 0.3 eV lower as another defect, in HSE06, which isn't counted."]}}, {"transition": "(-1/-2)", "caution": "Some of these results are doubtful; see the notes after them.", "from_the_vacuum_eV": {"HSE06": -2.86, "screened hybrid": -2.91, "r²SCAN+rVV10": -2.63, "rev-vdW-DF2": -2.83, "r²SCAN+rVV10 with spin–orbit coupling": -2.64}, "above_the_valence_band_eV": {"HSE06": 3.45, "screened hybrid": 3.88, "r²SCAN+rVV10": 3.45, "rev-vdW-DF2": 3.19, "r²SCAN+rVV10 with spin–orbit coupling": 3.42}, "below_the_conduction_band_eV": {"HSE06": -0.6, "screened hybrid": -0.14, "r²SCAN+rVV10": -0.86, "rev-vdW-DF2": -1.33, "r²SCAN+rVV10 with spin–orbit coupling": -0.85}, "notes_on_the_results": {"caution": ["In HSE06 and the screened hybrid the perfect sheet's own level for trapped electrons is deeper than this one or within 0.2 eV of it, so in this step the defect holds them little better, if at all. At the charge -1, r²SCAN+rVV10 has another shape or spin than HSE06, and rev-vdW-DF2 starts from that. At the charge -1 the same atoms were 0.3 eV lower as another defect, in HSE06, which isn't counted. At the charge -2 the same atoms were 0.2 eV lower as another defect, in r²SCAN+rVV10's rough search, which isn't counted."]}}], "agreement_of_the_methods": "HSE06, r²SCAN+rVV10 and rev-vdW-DF2 agree on the sign of the formation energy from the elements, and span 0.23 eV, or 16% of the largest. HSE06, screened hybrid, r²SCAN+rVV10 and rev-vdW-DF2 agree on its charge at mid-gap. From the vacuum, the 4 functionals' (+1/0) levels span 0.77 eV, or 27% of HSE06's gap. From the vacuum, the 4 functionals' (0/-1) levels span 0.83 eV, or 29% of HSE06's gap. From the vacuum, the 4 functionals' (-1/-2) levels span 0.28 eV, or 10% of HSE06's gap.", "states": [{"charge": 1, "method": "HSE06", "net_spin_μB": 2, "structure": "One Co lies in the sheet's middle plane, in line with a site of Se along the normal, with 6 Ga at 2.53 (×4) and 2.57 (×2) Å and 2 Se at 2.59 Å.", "largest_moments_μB": ["Co 1.80"], "Bader_charges_e": ["Co +0.16"], "one_electron_levels_in_the_gap_eV": {"HSE06": ["2.80: up, empty, 51% on Ga, 40% on Se, 9% on Co", "2.33: down, empty, 43% on Co, 35% on Ga, 22% on Se", "2.49: down, empty, 51% on Ga, 28% on Se, 20% on Co"], "r²SCAN+rVV10 with spin–orbit coupling": ["1.17: empty", "1.73: empty", "2.35: empty", "2.45 (×2): empty", "2.51: empty"]}, "charge_correction_eV": 0.74, "nearest_atoms": ["Co 0.00 0.00 0.00", "Ga -1.81 1.17 -1.32", "Ga -1.81 1.17 1.32", "Ga 0.10 -2.15 1.32", "Ga 0.10 -2.16 -1.32", "Ga 1.92 1.12 1.30", "Ga 1.92 1.12 -1.30", "Se 0.06 0.04 2.59", "Se 0.06 0.04 -2.59"]}, {"charge": 0, "method": "HSE06", "net_spin_μB": 1, "structure": "One Co lies in the sheet's middle plane, in line with a site of Se along the normal, with 6 Ga at 2.44 Å and 2 Se at 2.70 Å.", "largest_moments_μB": ["Co 1.10"], "Bader_charges_e": ["Co -0.22"], "one_electron_levels_in_the_gap_eV": {"HSE06": ["0.04 (×2): up, filled, 60% on Se, 33% on Ga, 7% on Co", "0.10: up, filled, 56% on Se, 28% on Ga, 16% on Co", "0.50 (×2): down, filled, 60% on Co, 21% on Se, 18% on Ga"], "r²SCAN+rVV10 with spin–orbit coupling": ["0.11: filled", "0.15: filled", "0.26: filled", "0.70: filled", "0.78: filled", "2.20: empty"]}, "nearest_atoms": ["Co 0.00 0.00 0.00", "Ga -1.79 1.03 1.29", "Ga 1.79 1.03 1.29", "Ga 1.79 1.03 -1.29", "Ga 0.00 -2.06 1.29", "Ga 0.00 -2.06 -1.29", "Ga -1.79 1.03 -1.30", "Se 0.00 0.00 2.70", "Se 0.00 0.00 -2.70"]}, {"charge": -1, "method": "HSE06", "net_spin_μB": 2, "structure": "One Ga lies 0.51 Å inwards and 1.22 Å sideways from a site of Ga, with 1 Ga at 2.41 Å, 1 Co at 2.52 Å and 2 Se at 2.54 Å. From it, that site's other neighbours are 1 Se at 3.79 Å. One Co lies 0.07 Å from the sheet's middle plane, in a hollow, with 5 Ga at 2.42 (×2), 2.45 (×2) and 2.52 Å and 2 Se at 2.50 and 2.54 Å.", "largest_moments_μB": ["Co 1.64"], "Bader_charges_e": ["Ga +0.51", "Co -0.02"], "one_electron_levels_in_the_gap_eV": {"HSE06": ["0.17: up, filled, 61% on Se, 29% on Ga, 10% on Co", "0.26: up, filled, 67% on Se, 30% on Ga", "1.56: up, filled, 51% on Ga, 38% on Se, 11% on Co", "0.19: down, filled, 67% on Se, 30% on Ga", "0.91: down, filled, 43% on Ga, 35% on Se, 22% on Co", "2.75: down, empty, 53% on Ga, 32% on Se, 15% on Co"], "r²SCAN+rVV10 with spin–orbit coupling": ["0.01 (×4): filled", "0.88 (×4): filled", "1.01 (×4): filled", "1.64 (×2): filled"]}, "charge_correction_eV": 0.74, "nearest_atoms": ["Ga -0.35 -0.20 -0.72", "Co 1.76 1.01 -0.11", "Ga -1.50 -0.87 1.29", "Ga 2.29 -0.93 1.23", "Ga 0.33 2.45 1.22", "Ga 2.44 -0.96 -1.37", "Ga 0.39 2.60 -1.38", "Se -3.29 -1.90 -2.41", "Se 0.48 -1.93 -2.40", "Se -1.43 1.38 -2.40", "Se 2.43 1.40 -2.49", "Se 2.38 1.38 2.33", "Ga 4.28 2.48 -1.30", "Ga 4.27 2.47 1.18", "Ga -3.31 -3.96 -1.26", "Ga -5.09 -0.89 -1.26", "Ga 0.46 -4.05 -1.21", "Ga -3.28 2.43 -1.21", "Se -1.46 1.40 2.49", "Se 0.48 -1.96 2.49"], "next_states_found": [{"higher_by_eV": {"HSE06": 0.04}, "net_spin_μB": 0, "structure": "One Co lies in the sheet's middle plane, in line with a site of Se along the normal, with 6 Ga at 2.47 Å and 2 Se at 2.56 Å. Its moments are opposed (a broken-symmetry state), so this isn't a true gap between multiplets."}, {"higher_by_eV": {"HSE06": 0.11}, "net_spin_μB": 2, "structure": "One Co lies in the sheet's middle plane, in line with a site of Se along the normal, with 6 Ga at 2.36, 2.40 (×3), 2.41 and 2.59 Å and 1 Se at 2.64 Å."}]}, {"charge": -2, "method": "HSE06", "net_spin_μB": 1, "structure": "One Ga lies 0.50 Å inwards and 1.24 Å sideways from a site of Ga, with 3 Ga at 2.44 and 2.92 (×2) Å, 1 Co at 2.50 Å and 2 Se at 2.56 Å. From it, that site's other neighbours are 1 Se at 3.83 Å. One Co lies 0.11 Å from the sheet's middle plane, in a hollow, with 2 Se at 2.40 and 2.46 Å and 5 Ga at 2.44 (×2), 2.46 (×2) and 2.50 Å.", "largest_moments_μB": ["Co 1.23"], "Bader_charges_e": ["Ga +0.50", "Co -0.16"], "one_electron_levels_in_the_gap_eV": {"HSE06": ["0.08 (×2): up, filled, 67% on Se, 32% on Ga", "0.27: up, filled, 73% on Se, 26% on Ga", "0.73: up, filled, 39% on Se, 33% on Ga, 28% on Co", "1.77: up, filled, 50% on Ga, 38% on Se, 12% on Co", "0.07 (×2): down, filled, 66% on Se, 32% on Ga", "0.19: down, filled, 51% on Co, 32% on Se, 17% on Ga", "0.23: down, filled, 63% on Se, 23% on Ga, 14% on Co", "0.34: down, filled, 67% on Co, 18% on Se, 15% on Ga", "0.67: down, filled, 56% on Co, 34% on Se, 9% on Ga", "1.06: down, filled, 43% on Ga, 32% on Se, 25% on Co", "1.94: down, filled, 46% on Ga, 30% on Co, 24% on Se"], "r²SCAN+rVV10 with spin–orbit coupling": ["0.07 (×3): filled", "0.11: filled", "0.27: filled", "0.32 (×2): filled", "0.38: filled", "0.45: filled", "0.59: filled", "0.75: filled", "0.88: filled", "0.96: filled", "1.04: filled", "1.67: filled", "1.71: filled"]}, "charge_correction_eV": 2.91, "nearest_atoms": ["Ga -0.34 -0.20 -0.75", "Co 1.76 1.02 -0.16", "Se 2.41 1.39 -2.44", "Ga 0.31 2.59 -1.33", "Ga 2.40 -1.02 -1.33", "Ga -1.51 -0.87 1.28", "Ga 0.24 2.44 1.14", "Ga 2.24 -1.01 1.14", "Se 2.35 1.35 2.21", "Se 0.44 -1.93 -2.47", "Se -1.45 1.34 -2.47", "Se -3.33 -1.92 -2.44", "Ga 4.27 2.46 -1.31", "Ga 4.25 2.45 1.15", "Ga 0.44 -4.00 -1.22", "Ga -3.24 2.38 -1.22", "Ga -3.33 -3.97 -1.27", "Ga -5.10 -0.90 -1.27", "Se 0.45 -1.95 2.52", "Se -1.47 1.36 2.53"]}], "lowest_neutral_shapes_of_the_search": [{"method": "r²SCAN+rVV10, roughly, in the small cell", "above_the_lowest_eV": 0.0, "net_spin_μB": 1, "structure": "One Co lies in the sheet's middle plane, in line with a site of Se along the normal, with 6 Ga at 2.42 Å and 2 Se at 2.68 Å."}, {"method": "r²SCAN+rVV10, roughly, in the small cell", "above_the_lowest_eV": 0.52, "net_spin_μB": 1, "structure": "One Co lies 0.30 Å from the sheet's middle plane, in line with a site of Se along the normal, with 6 Ga at 2.34 (×2), 2.38, 2.44 (×2) and 2.50 Å and 1 Se at 2.51 Å."}, {"method": "r²SCAN+rVV10, roughly, in the small cell", "above_the_lowest_eV": 1.2, "net_spin_μB": 3, "structure": "One Co lies in the sheet's middle plane, in line with a site of Se along the normal, with 6 Ga at 2.41, 2.46 (×2), 2.48 (×2) and 2.71 Å and 2 Se at 2.57 and 2.86 Å."}, {"method": "r²SCAN+rVV10, roughly, in the small cell", "above_the_lowest_eV": 1.26, "net_spin_μB": 1, "structure": "One Co lies in the sheet's middle plane, in a hollow, with 6 Ga at 2.42 (×4) and 2.44 (×2) Å and 2 Se at 2.82 Å."}], "run_times": ["r²SCAN+rVV10 single point in our DFT code (48 atoms): 17 s on 4 vCPUs (AMD EPYC).", "r²SCAN+rVV10 rough relaxations of the search, up to eight in turn, in our DFT code, 19 runs (49 atoms): 189 to 2,941 s each on 4 vCPUs (AMD EPYC 9755, AMD EPYC 9845).", "relaxations with a learned potential, and not DFT (49 atoms): 6 s on one shared H100.", "r²SCAN+rVV10 single point in our DFT code, 7 runs (144 to 145 atoms): 81 to 626 s each on 16 vCPUs (AMD EPYC, AMD EPYC 9755).", "r²SCAN+rVV10 relaxation in our DFT code, 8 runs (145 atoms): 338 to 1,267 s each on 16 vCPUs (AMD EPYC 9755, Intel Xeon Platinum 8488C).", "HSE06 single point in our DFT code (144 atoms): 14 s on one H200.", "HSE06 relaxation in our DFT code, 18 runs (145 atoms): 16 to 67 s each on one H100.", "HSE06 search for a lower electronic state in our DFT code, 6 runs (145 atoms): 72 to 117 s each on one H100.", "r²SCAN+rVV10 search for a lower electronic state in our DFT code, in which at least one calculation stopped for want of memory, 4 runs (145 atoms): 482 to 1,030 s each on 16 vCPUs (AMD EPYC 9755, Intel Xeon 6975P-C).", "r²SCAN+rVV10 search for a lower electronic state in our DFT code, 4 runs (145 atoms): 31 to 75 s each on one H100.", "screened hybrid single point in our DFT code (144 atoms): 58 s on one H200.", "screened hybrid single point with a search for a lower electronic state in our DFT code, 5 runs (145 atoms): 232 to 387 s each on one H100.", "rev-vdW-DF2 single point in our DFT code (144 atoms): 47 s on 16 vCPUs (AMD EPYC).", "rev-vdW-DF2 relaxation with a search for a lower electronic state in our DFT code, 5 runs (145 atoms): 244 to 797 s each on 16 vCPUs (AMD EPYC 9755).", "r²SCAN+rVV10 spin–orbit single point in our DFT code (144 atoms): 21 s on one H200.", "r²SCAN+rVV10 spin–orbit single point with a search for a lower electronic state in our DFT code, 5 runs (145 atoms): 43 to 135 s each on one H100.", "r²SCAN+rVV10 search for a lower electronic state in our DFT code (145 atoms): 1,352 s on 16 vCPUs (AMD EPYC 9755)."]}